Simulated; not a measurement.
{"formula": "BaTiO3", "space_group": "P4mm", "property": "the gap in a hybrid made for molecules, with unscreened exchange at long range", "method": {"name": "a long-range corrected hybrid, starting from the crystal as relaxed in r²SCAN", "program": "dft", "settings": {"hybrid": "CAM-B3LYP"}, "run_in": "CAM-B3LYP", "as_run": ["The DFT code calculated the crystal as relaxed in r²SCAN, with no atom moved, in CAM-B3LYP, which has 19% exact exchange at short range and 65% at long range, with parameters fitted to molecules."], "in_general": "CAM-B3LYP (Yanai et al., 2004) and LC-ωPBE (Vydrov and Scuseria, 2006) lack a crystal's screening. Spin–orbit coupling and zero-point motion are left out. Allowing for those, in our tests CAM-B3LYP's gaps were 1 to 3 eV too wide in semiconductors and main-group oxides, and LC-ωPBE's 4 to 5, reaching 5 and 7 with partly filled d shells. CAM-B3LYP was within about 1 eV in alkali halides and alkaline-earth fluorides. The DFT code gives the levels and the moments. Our own scripts find the band edges, taking levels between the k-mesh's points from a like hybrid of shorter range."}, "notes": ["The DFT code calculated the crystal as relaxed in r²SCAN, with no atom moved, in CAM-B3LYP, which has 19% exact exchange at short range and 65% at long range, with parameters fitted to molecules."], "structure": {"cell": {"a": 3.972, "c": 4.113}, "sites": [["Ba", "1a", 0, 0, 0], ["Ti", "1b", 0.5, 0.5, 0.4819], ["O", "1b", 0.5, 0.5, 0.0391], ["O", "2c", 0.5, 0, 0.5221]], "relaxed_in": "r²SCAN", "starting_structure": "a measured one from the Crystallography Open Database"}, "values": {"band_gap_by_CAM-B3LYP_in_eV": 6.4}, "notes_on_the_results": {"notes": ["Band gap (CAM-B3LYP): 6.40 eV, indirect, from A to Γ. The least direct gap is 6.78 eV, at Γ. r²SCAN's own gap is 2.23 eV, and its least direct gap is 2.70 eV."]}, "run_times": {"this_calculation": ["CAM-B3LYP single point (5 atoms, 128 k-points): 11 s on 16 vCPUs (AMD EPYC)."]}}